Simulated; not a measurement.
{"formula": "Na2HfGeSe4", "space_group": "P2/m", "property": "electric field gradients and quadrupole couplings", "method": {"name": "r²SCAN", "program": "dft", "known_error": "In our tests on 74 crystals, 83 quadrupole couplings of various elements lay typically 10% from the measured ones, and within 25% four times in five, though small ones can be far off."}, "notes": ["The gradients are for atoms at rest. Vzz is the tensor's principal value of largest size. A coupling is the size of eQVzz/h, for the isotope's tabulated quadrupole moment Q (Stone, IAEA, INDC(NDS)-0833, 2021). A site's number counts its element's sites in the structure's order.", "Spin–orbit coupling is left out, which can move the gradients at and beside Hf. In our tests it moved some heavy elements' by next to nothing, and Bi's in Bi₂Se₃ by over half."], "caution": "Some of these results are doubtful; see the notes after them.", "structure": {"cell": {"a": 6.963, "b": 3.947, "c": 7.165, "beta": 107.78}, "sites": [["Na", "1a", 0, 0, 0], ["Na", "1e", 0.5, 0.5, 0], ["Hf", "1f", 0, 0.5, 0.5], ["Ge", "1g", 0.5, 0, 0.5], ["Se", "2m", 0.2304, 0, 0.7174], ["Se", "2n", 0.246, 0.5, 0.28]], "relaxed_in": "r²SCAN", "starting_structure": "a calculated one from the Alexandria database"}, "values": {"sites": {"Na1": {"Vzz_1e21_V_per_m2": -0.3, "asymmetry": 0.42, "Vzz_axis": "at 64° to its shortest bond (to Se)", "isotope": "23Na", "quadrupole_coupling_size_MHz": 0.747, "highest_NQR_line_MHz": 0.384}, "Na2": {"Vzz_1e21_V_per_m2": -0.22, "asymmetry": 0.87, "Vzz_axis": "at 71° to its shortest bond (to Se)", "isotope": "23Na", "quadrupole_coupling_size_MHz": 0.554, "highest_NQR_line_MHz": 0.31}, "Hf": {"Vzz_1e21_V_per_m2": -14.7, "asymmetry": 0.12, "isotope": "177Hf", "quadrupole_coupling_size_MHz": 1198, "highest_NQR_line_MHz": 256}, "Ge": {"Vzz_1e21_V_per_m2": 1.95, "asymmetry": 0.02, "isotope": "73Ge", "quadrupole_coupling_size_MHz": 9.22, "highest_NQR_line_MHz": 1.54}, "Se1": {"Vzz_1e21_V_per_m2": -3.2, "asymmetry": 0.73}, "Se2": {"Vzz_1e21_V_per_m2": -6.28, "asymmetry": 0.31}}}, "ground_state": {"method": "r²SCAN", "program": "dft", "energy_above_hull_meV_per_atom": 43, "magnetic_order": "none"}, "notes_on_the_results": {"notes": ["Where the asymmetry is near 1, Vzz's sign and axis say little.", "The remaining notes are on the crystal's structure and ground state.", "At its size, the gap in r²SCAN is typically 20 to 40% too narrow, by our tests, and can be under half the real one."]}, "run_times": {"this_property": ["r²SCAN single point with electric field gradients (8 atoms, 240 k-points): 31 s on 4 vCPUs (Intel Xeon)."]}}